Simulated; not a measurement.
{"formula": "K3(CO3)F", "space_group": "R-3c", "property": "elastic stiffness", "method": {"name": "r²SCAN, from the stresses under strains of about 1% with the atoms relaxed, at 0 K", "program": "dft", "known_error": "In our tests of r²SCAN on semiconductors and insulators without moments, the bulk modulus was typically 6% from the measured one (167 crystals), and the shear modulus 4%, mostly too high (57)."}, "notes": ["The constants are the independent ones, in Voigt's notation, with x along a and y in the plane of a and b.", "The first three moduli are a polycrystal's, as Hill's means of Reuss's and Voigt's bounds, and they give the sound speeds and the Debye temperature. The hydrostatic bulk modulus is a single crystal's, in the limit of zero pressure. The minimum conductivity is Cahill's estimate of what vibrations alone would carry in the same solid fully disordered, at high temperature, and isn't the crystal's.", "An elastically stable crystal can still have unstable vibrations.", "The remaining notes are on the crystal's structure and ground state.", "The gap in r²SCAN is typically 20 to 30% too narrow, by our tests."], "values": {"bulk_modulus_GPa": 34.6, "shear_modulus_GPa": 15.8, "young_modulus_GPa": 41.1, "poisson_ratio": 0.3, "elastically_stable": true, "elastic_constants_GPa": {"C11": 61.1, "C12": 22.8, "C13": 24.8, "C33": 46.8, "C44": 14.5, "C14": 1.9}, "density_g_per_cm3": 2.55, "hydrostatic_bulk_modulus_GPa": 34.4, "bulk_modulus_bounds_GPa": [34.4, 34.9], "shear_modulus_bounds_GPa": [15.5, 16.1], "universal_anisotropy_index": 0.21, "bulk_over_shear_modulus": 2.2, "young_moduli_along_x_y_z_GPa": [45.7, 45.7, 32.1], "linear_compressibilities_along_x_y_z_per_TPa": [8.16, 8.16, 12.7], "longitudinal_sound_speed_km_per_s": 4.67, "transverse_sound_speed_km_per_s": 2.49, "mean_sound_speed_km_per_s": 2.78, "debye_temperature_K": 328, "minimum_lattice_thermal_conductivity_W_per_m_K": 0.85}, "structure": {"cell": {"a": 7.421, "c": 16.106}, "sites": [["K", "18e", 0.4305, 0, 0.25], ["C", "6a", 0, 0, 0.25], ["O", "18e", 0.8254, 0, 0.25], ["F", "6b", 0, 0, 0]], "relaxed_in": "r²SCAN", "starting_structure": "a measured one from the Crystallography Open Database"}, "ground_state": {"method": "r²SCAN", "program": "dft", "energy_above_hull_meV_per_atom": 3, "magnetic_order": "none"}, "run_times": {"this_property": ["r²SCAN relaxation in a fixed cell for the elastic constants, 5 runs (16 atoms, 80 k-points): from 6 s (1 step) to 17 s (5 steps) on 16 vCPUs (AMD EPYC), summing to 63 s."]}}